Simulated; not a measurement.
{"formula": "Li5Au6Sn", "space_group": "Immm", "property": "Mössbauer parameters", "of": {"nucleus": "197Au"}, "method": {"name": "r²SCAN", "program": "dft", "known_error": "Those of linear gold(I) were 11 to 38% too small, and those of square-planar gold(III) up to 1.9 mm/s off, most of all where the measured one is near zero."}, "notes": ["Spin–orbit coupling is left out, which can move the gradients at and beside Au and Sn. In our tests it moved some heavy elements' by next to nothing, and Bi's in Bi₂Se₃ by over half.", "Where the asymmetry is near 1, the signs and Vzz's axis say little.", "The line was fitted to shifts from −1.47 to +2.45 mm/s, so one outside that range may be further off."], "caution": "Some of these results are doubtful; see the notes after them.", "structure": {"cell": {"a": 4.422, "b": 6.493, "c": 13.222}, "sites": [["Li", "2a", 0, 0, 0], ["Li", "4i", 0, 0, 0.3402], ["Li", "4j", 0.5, 0, 0.1724], ["Au", "4h", 0, 0.279, 0.5], ["Au", "8l", 0, 0.2332, 0.174], ["Sn", "2d", 0.5, 0, 0.5]], "relaxed_in": "r²SCAN", "starting_structure": "a calculated one from the Open Quantum Materials Database"}, "values": {"sites": {"Au1": {"isomer_shift_mm_per_s": null, "quadrupole_splitting_mm_per_s": 1.07, "Vzz_1e21_V_per_m2": 9.82, "asymmetry": 0.43, "Vzz_axis": "along c"}, "Au2": {"isomer_shift_mm_per_s": null, "quadrupole_splitting_mm_per_s": 0.82, "Vzz_1e21_V_per_m2": 6.81, "asymmetry": 0.93, "Vzz_axis": "at 22° to its shortest bond (to Li)"}}}, "ground_state": {"method": "r²SCAN", "program": "dft", "energy_above_hull_meV_per_atom": 5, "magnetic_order": "none"}, "notes_on_the_results": {"notes": ["The parameters are for atoms at rest. Velocities are for the γ ray of 77.3 keV. The splitting has the sign of eQVzz, for the ground level's tabulated quadrupole moment Q of +547 mb (Stone, IAEA, INDC(NDS)-0833, 2021). A site's number counts its element's sites in the structure's order.", "At Au1 the isomer shift comes out as +3.60 mm/s.", "At Au1, a coarser mesh of k-points changes the quadrupole splitting by 0.07 mm/s.", "At Au2 the isomer shift comes out as +3.64 mm/s.", "At Au2, a coarser mesh of k-points changes the quadrupole splitting by 0.04 mm/s.", "By Löwdin's projections in the DFT code, Au1's d orbitals hold 9.79 electrons, and dxy + dx²−y² − (dxz + dyz)/2 − dz² is −0.04, with z along the axis of Vzz; Au2's d orbitals hold 9.81 electrons, and dxy + dx²−y² − (dxz + dyz)/2 − dz² is −0.02, with z along the axis of Vzz. These counts move charge from anions to cations, so they compare only between sites with like neighbours, and to about 0.03 electron. A positive imbalance makes Vzz more positive, but uneven p orbitals, which aren't counted, often outweigh it.", "The isomer shift is against a source in Pt, from the density at the nucleus by a straight line that is fitted to the measured shifts of 12 sites. It misses those by nearly a fifth of their range, so the shift isn't given as a value.", "The remaining notes are on the crystal's structure and ground state.", "The crystal's relaxation began in space group C2/m with 12 atoms in the primitive cell, and ended within 0.03 Å of the higher symmetry of space group Immm."]}, "run_times": {"this_property": ["r²SCAN single point with electric field gradients (12 atoms, 960 k-points): 1.9 min on 4 vCPUs (Intel Xeon).", "r²SCAN single point with electric field gradients on a coarser k-mesh as a check (12 atoms, 480 k-points): 52 s on 4 vCPUs (Intel Xeon).", "r²SCAN single point (12 atoms, 480 k-points): 15 s on 16 vCPUs (Intel Xeon).", "Together these used 15 vCPU-minutes."]}}